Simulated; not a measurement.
{"series": "Ions by the loss of X from Mo(CO)2X, in the gas", "what_changes": "the ligand X", "about": "These values are gathered from the members' own records, and the series may have further members that aren't given here. A pair of members is compared in the methods that have both. The methods disagree on it if two put it in opposite orders, each by more than any stated margin, and it's otherwise too close to tell if one is within that margin. Signs are counted likewise. A percentage is null where the mean size is within the margin. Agreement between methods doesn't show that they're right.", "quantities": [{"quantity": "the threshold at 0 K of dissociative attachment, with the electron on what is lost, in eV", "methods_and_checks": ["A threshold is the least energy that an electron has to bring for the parts at rest, with no barrier or resonance calculated, and a negative one means that the step gives out energy. Single points in PySCF, in a triple-zeta basis with diffuse functions (quadruple zeta for CCSD(T)), on ωB97X-D3(BJ) structures, with a shared spin–orbit shift and, unless the value is vertical, zero-point energy. A member may never have been made. Each ion has the lowest form that any start reached. Other isomers weren't searched for, and may lie lower. Thresholds of attachment aren't checked against measurements."], "members": [{"member": "e⁻ + MoCp(CO)2 → Mo(CO)2 + Cp⁻ (X = Cp)", "note": "The singlet of Mo(CO)2 lies too close to its triplet to be sure of its spin.", "ωB97M-V": 2.7, "PBE0-D3(BJ)": 2.58, "r²SCAN-D4": 2.52, "B2GP-PLYP-D3(BJ)": 2.78}, {"member": "e⁻ + Mo(MeCp)(CO)2 → Mo(CO)2 + MeCp⁻ (X = MeCp, methylcyclopentadienyl)", "note": "The singlet of Mo(CO)2 lies too close to its triplet to be sure of its spin.", "ωB97M-V": 2.85, "PBE0-D3(BJ)": 2.73, "r²SCAN-D4": 2.66, "B2GP-PLYP-D3(BJ)": 2.96}, {"member": "e⁻ + Mo(EtCp)(CO)2 → Mo(CO)2 + EtCp⁻ (X = EtCp, ethylcyclopentadienyl)", "note": "The singlet of Mo(CO)2 lies too close to its triplet to be sure of its spin.", "ωB97M-V": 2.82, "PBE0-D3(BJ)": 2.7, "r²SCAN-D4": 2.62, "B2GP-PLYP-D3(BJ)": 2.93}, {"member": "e⁻ + Mo(allyl)(CO)2 → Mo(CO)2 + allyl⁻ (X = allyl, allyl)", "note": "The quartet of Mo(allyl)(CO)2 lies too close to its doublet to be sure of its spin. The singlet of Mo(CO)2 lies too close to its triplet to be sure of its spin.", "ωB97M-V": 2.5, "PBE0-D3(BJ)": 2.52, "r²SCAN-D4": 2.47, "B2GP-PLYP-D3(BJ)": 2.66, "CCSD(T)": 2.61}, {"member": "e⁻ + MoH(CO)2 → Mo(CO)2 + H⁻ (X = H)", "note": "The singlet of Mo(CO)2 lies too close to its triplet to be sure of its spin.", "ωB97M-V": 2.08, "PBE0-D3(BJ)": 2.12, "r²SCAN-D4": 2.1, "B2GP-PLYP-D3(BJ)": 2.22, "CCSD(T)": 2.1}, {"member": "e⁻ + MoMe(CO)2 → Mo(CO)2 + CH3⁻ (X = Me)", "note": "The singlet of Mo(CO)2 lies too close to its triplet to be sure of its spin.", "ωB97M-V": 2.53, "PBE0-D3(BJ)": 2.6, "r²SCAN-D4": 2.6, "B2GP-PLYP-D3(BJ)": 2.61, "CCSD(T)": 2.52}, {"member": "e⁻ + MoCl(CO)2 → Mo(CO)2 + Cl⁻ (X = Cl)", "note": "The methods disagree on the spin of MoCl(CO)2: the doublet is lower in B2GP-PLYP-D3(BJ), by up to 0.02 eV. The relaxed MoCl(CO)2 is taken as the quartet in every method. The singlet of Mo(CO)2 lies too close to its triplet to be sure of its spin.", "ωB97M-V": 0.88, "PBE0-D3(BJ)": 0.79, "r²SCAN-D4": 0.74, "B2GP-PLYP-D3(BJ)": 0.66, "CCSD(T)": 0.78}, {"member": "e⁻ + MoBr(CO)2 → Mo(CO)2 + Br⁻ (X = Br)", "note": "The methods disagree on the spin of MoBr(CO)2: the doublet is lower in B2GP-PLYP-D3(BJ), by up to 0.06 eV. The relaxed MoBr(CO)2 is taken as the quartet in every method. The singlet of Mo(CO)2 lies too close to its triplet to be sure of its spin.", "ωB97M-V": 0.57, "PBE0-D3(BJ)": 0.48, "r²SCAN-D4": 0.42, "B2GP-PLYP-D3(BJ)": 0.4, "CCSD(T)": 0.46}], "agreement": {"margin": 0.05, "all methods": {"on_each_member's_sign": {"agree": 8, "disagree": 0}, "on_each_pair's_order": {"agree": 23, "disagree": 2, "too_close_to_tell": 3}}, "PBE0-D3(BJ) against ωB97M-V": {"on_each_member's_sign": {"agree": 8, "disagree": 0}, "on_each_pair's_order": {"agree": 25, "disagree": 0, "too_close_to_tell": 3}, "mean_difference": -0.0512, "mean_absolute_difference_as_percent_of_the_mean_size": 4.0, "mean_absolute_difference_in_changes_between_members_as_percent_of_their_mean_size": 9.3}, "r²SCAN-D4 against ωB97M-V": {"on_each_member's_sign": {"agree": 8, "disagree": 0}, "on_each_pair's_order": {"agree": 23, "disagree": 1, "too_close_to_tell": 4}, "mean_difference": -0.1, "mean_absolute_difference_as_percent_of_the_mean_size": 5.8, "mean_absolute_difference_in_changes_between_members_as_percent_of_their_mean_size": 12.3}, "B2GP-PLYP-D3(BJ) against ωB97M-V": {"on_each_member's_sign": {"agree": 8, "disagree": 0}, "on_each_pair's_order": {"agree": 26, "disagree": 0, "too_close_to_tell": 2}, "mean_difference": 0.0363, "mean_absolute_difference_as_percent_of_the_mean_size": 6.3, "mean_absolute_difference_in_changes_between_members_as_percent_of_their_mean_size": 15.7}, "CCSD(T) against ωB97M-V": {"on_each_member's_sign": {"agree": 5, "disagree": 0}, "on_each_pair's_order": {"agree": 9, "disagree": 0, "too_close_to_tell": 1}, "mean_difference": -0.018, "mean_absolute_difference_as_percent_of_the_mean_size": 4.1, "mean_absolute_difference_in_changes_between_members_as_percent_of_their_mean_size": 10.1}}}, {"quantity": "the threshold at 0 K of dissociative ionisation, in eV", "methods_and_checks": ["A threshold is the least energy that an electron has to bring for the parts at rest, with no barrier or resonance calculated, and a negative one means that the step gives out energy. Single points in PySCF, in a triple-zeta basis with diffuse functions (quadruple zeta for CCSD(T)), on ωB97X-D3(BJ) structures, with a shared spin–orbit shift and, unless the value is vertical, zero-point energy. A member may never have been made. Each ion has the lowest form that any start reached. Other isomers weren't searched for, and may lie lower. The check that follows covers only the members that are marked as within it. On 16 measured thresholds of dissociative ionisation (of halomethanes, three hydrides and three carbonyls), ωB97M-V is off by a mean of 0.25 eV (2.1%), which passes the limit of 3% that was set beforehand, as do its trends."], "members": [{"member": "e⁻ + MoCp(CO)2 → Mo(CO)2⁺ + Cp + 2 e⁻ (X = Cp)", "ωB97M-V": 11.1, "PBE0-D3(BJ)": 11.39, "r²SCAN-D4": 11.53, "B2GP-PLYP-D3(BJ)": 11.74}, {"member": "e⁻ + Mo(MeCp)(CO)2 → Mo(CO)2⁺ + MeCp + 2 e⁻ (X = MeCp, methylcyclopentadienyl)", "ωB97M-V": 11.07, "PBE0-D3(BJ)": 11.35, "r²SCAN-D4": 11.48, "B2GP-PLYP-D3(BJ)": 11.74}, {"member": "e⁻ + Mo(EtCp)(CO)2 → Mo(CO)2⁺ + EtCp + 2 e⁻ (X = EtCp, ethylcyclopentadienyl)", "ωB97M-V": 11.11, "PBE0-D3(BJ)": 11.39, "r²SCAN-D4": 11.51, "B2GP-PLYP-D3(BJ)": 11.78}, {"member": "e⁻ + Mo(allyl)(CO)2 → Mo(CO)2⁺ + allyl + 2 e⁻ (X = allyl, allyl)", "note": "CCSD(T) is unsure, since its triples move it by 1.09 eV for this value. The quartet of Mo(allyl)(CO)2 lies too close to its doublet to be sure of its spin.", "ωB97M-V": 9.61, "PBE0-D3(BJ)": 9.99, "r²SCAN-D4": 10.13, "B2GP-PLYP-D3(BJ)": 10.25, "CCSD(T)": 9.89}, {"member": "e⁻ + MoH(CO)2 → Mo(CO)2⁺ + H + 2 e⁻ (X = H)", "note": "CCSD(T) is unsure, since its triples move it by 0.83 eV for this value.", "ωB97M-V": 9.47, "PBE0-D3(BJ)": 9.77, "r²SCAN-D4": 10.11, "B2GP-PLYP-D3(BJ)": 9.85, "CCSD(T)": 9.63}, {"member": "e⁻ + MoMe(CO)2 → Mo(CO)2⁺ + CH3 + 2 e⁻ (X = Me)", "note": "CCSD(T) is unsure, since its triples move it by 0.98 eV for this value.", "ωB97M-V": 9.2, "PBE0-D3(BJ)": 9.6, "r²SCAN-D4": 9.79, "B2GP-PLYP-D3(BJ)": 9.69, "CCSD(T)": 9.38}, {"member": "e⁻ + MoCl(CO)2 → Mo(CO)2⁺ + Cl + 2 e⁻ (X = Cl)", "note": "The methods disagree on the spin of MoCl(CO)2: the doublet is lower in B2GP-PLYP-D3(BJ), by up to 0.02 eV. The relaxed MoCl(CO)2 is taken as the quartet in every method. CCSD(T) is unsure, since its triples move it by 0.63 eV for this value.", "ωB97M-V": 11.09, "PBE0-D3(BJ)": 11.38, "r²SCAN-D4": 11.64, "B2GP-PLYP-D3(BJ)": 11.29, "CCSD(T)": 11.11}, {"member": "e⁻ + MoBr(CO)2 → Mo(CO)2⁺ + Br + 2 e⁻ (X = Br)", "note": "The methods disagree on the spin of MoBr(CO)2: the doublet is lower in B2GP-PLYP-D3(BJ), by up to 0.06 eV. The relaxed MoBr(CO)2 is taken as the quartet in every method. CCSD(T) is unsure, since its triples move it by 0.62 eV for this value.", "ωB97M-V": 10.43, "PBE0-D3(BJ)": 10.82, "r²SCAN-D4": 11.07, "B2GP-PLYP-D3(BJ)": 10.75, "CCSD(T)": 10.53}], "agreement": {"margin": 0.05, "all methods": {"on_each_member's_sign": {"agree": 8, "disagree": 0}, "on_each_pair's_order": {"agree": 21, "disagree": 3, "too_close_to_tell": 4}}, "PBE0-D3(BJ) against ωB97M-V": {"on_each_member's_sign": {"agree": 8, "disagree": 0}, "on_each_pair's_order": {"agree": 22, "disagree": 0, "too_close_to_tell": 6}, "mean_difference": 0.326, "mean_absolute_difference_as_percent_of_the_mean_size": 3.1, "mean_absolute_difference_in_changes_between_members_as_percent_of_their_mean_size": 6.3}, "r²SCAN-D4 against ωB97M-V": {"on_each_member's_sign": {"agree": 8, "disagree": 0}, "on_each_pair's_order": {"agree": 21, "disagree": 0, "too_close_to_tell": 7}, "mean_difference": 0.523, "mean_absolute_difference_as_percent_of_the_mean_size": 5.0, "mean_absolute_difference_in_changes_between_members_as_percent_of_their_mean_size": 12.6}, "B2GP-PLYP-D3(BJ) against ωB97M-V": {"on_each_member's_sign": {"agree": 8, "disagree": 0}, "on_each_pair's_order": {"agree": 22, "disagree": 0, "too_close_to_tell": 6}, "mean_difference": 0.501, "mean_absolute_difference_as_percent_of_the_mean_size": 4.8, "mean_absolute_difference_in_changes_between_members_as_percent_of_their_mean_size": 22.4}, "CCSD(T) against ωB97M-V": {"on_each_member's_sign": {"agree": 5, "disagree": 0}, "on_each_pair's_order": {"agree": 10, "disagree": 0}, "mean_difference": 0.148, "mean_absolute_difference_as_percent_of_the_mean_size": 1.5, "mean_absolute_difference_in_changes_between_members_as_percent_of_their_mean_size": 12.7}}}, {"quantity": "the threshold at 0 K of dissociative attachment, with the electron on what remains, in eV", "methods_and_checks": ["A threshold is the least energy that an electron has to bring for the parts at rest, with no barrier or resonance calculated, and a negative one means that the step gives out energy. Single points in PySCF, in a triple-zeta basis with diffuse functions (quadruple zeta for CCSD(T)), on ωB97X-D3(BJ) structures, with a shared spin–orbit shift and, unless the value is vertical, zero-point energy. A member may never have been made. Each ion has the lowest form that any start reached. Other isomers weren't searched for, and may lie lower. Thresholds of attachment aren't checked against measurements."], "members": [{"member": "e⁻ + MoCp(CO)2 → Mo(CO)2⁻ + Cp (X = Cp)", "ωB97M-V": 3.39, "PBE0-D3(BJ)": 3.04, "r²SCAN-D4": 2.82, "B2GP-PLYP-D3(BJ)": 3.27}, {"member": "e⁻ + Mo(MeCp)(CO)2 → Mo(CO)2⁻ + MeCp (X = MeCp, methylcyclopentadienyl)", "ωB97M-V": 3.36, "PBE0-D3(BJ)": 3.0, "r²SCAN-D4": 2.77, "B2GP-PLYP-D3(BJ)": 3.26}, {"member": "e⁻ + Mo(EtCp)(CO)2 → Mo(CO)2⁻ + EtCp (X = EtCp, ethylcyclopentadienyl)", "ωB97M-V": 3.4, "PBE0-D3(BJ)": 3.04, "r²SCAN-D4": 2.8, "B2GP-PLYP-D3(BJ)": 3.31}, {"member": "e⁻ + Mo(allyl)(CO)2 → Mo(CO)2⁻ + allyl (X = allyl, allyl)", "note": "The quartet of Mo(allyl)(CO)2 lies too close to its doublet to be sure of its spin.", "ωB97M-V": 1.9, "PBE0-D3(BJ)": 1.65, "r²SCAN-D4": 1.42, "B2GP-PLYP-D3(BJ)": 1.78, "CCSD(T)": 1.62}, {"member": "e⁻ + MoH(CO)2 → Mo(CO)2⁻ + H (X = H)", "note": "ωB97M-V is 0.40 eV from CCSD(T) for this value, so the main value is unsure.", "ωB97M-V": 1.76, "PBE0-D3(BJ)": 1.43, "r²SCAN-D4": 1.4, "B2GP-PLYP-D3(BJ)": 1.38, "CCSD(T)": 1.36}, {"member": "e⁻ + MoMe(CO)2 → Mo(CO)2⁻ + CH3 (X = Me)", "note": "ωB97M-V is 0.38 eV from CCSD(T) for this value, so the main value is unsure.", "ωB97M-V": 1.49, "PBE0-D3(BJ)": 1.25, "r²SCAN-D4": 1.08, "B2GP-PLYP-D3(BJ)": 1.22, "CCSD(T)": 1.11}, {"member": "e⁻ + MoCl(CO)2 → Mo(CO)2⁻ + Cl (X = Cl)", "note": "The methods disagree on the spin of MoCl(CO)2: the doublet is lower in B2GP-PLYP-D3(BJ), by up to 0.02 eV. The relaxed MoCl(CO)2 is taken as the quartet in every method. ωB97M-V is 0.54 eV from CCSD(T) for this value, so the main value is unsure.", "ωB97M-V": 3.37, "PBE0-D3(BJ)": 3.04, "r²SCAN-D4": 2.93, "B2GP-PLYP-D3(BJ)": 2.82, "CCSD(T)": 2.84}, {"member": "e⁻ + MoBr(CO)2 → Mo(CO)2⁻ + Br (X = Br)", "note": "The methods disagree on the spin of MoBr(CO)2: the doublet is lower in B2GP-PLYP-D3(BJ), by up to 0.06 eV. The relaxed MoBr(CO)2 is taken as the quartet in every method. ωB97M-V is 0.46 eV from CCSD(T) for this value, so the main value is unsure.", "ωB97M-V": 2.72, "PBE0-D3(BJ)": 2.47, "r²SCAN-D4": 2.36, "B2GP-PLYP-D3(BJ)": 2.28, "CCSD(T)": 2.26}], "agreement": {"margin": 0.05, "all methods": {"on_each_member's_sign": {"agree": 8, "disagree": 0}, "on_each_pair's_order": {"agree": 21, "disagree": 3, "too_close_to_tell": 4}}, "PBE0-D3(BJ) against ωB97M-V": {"on_each_member's_sign": {"agree": 8, "disagree": 0}, "on_each_pair's_order": {"agree": 22, "disagree": 0, "too_close_to_tell": 6}, "mean_difference": -0.309, "mean_absolute_difference_as_percent_of_the_mean_size": 11.5, "mean_absolute_difference_in_changes_between_members_as_percent_of_their_mean_size": 6.4}, "r²SCAN-D4 against ωB97M-V": {"on_each_member's_sign": {"agree": 8, "disagree": 0}, "on_each_pair's_order": {"agree": 21, "disagree": 0, "too_close_to_tell": 7}, "mean_difference": -0.476, "mean_absolute_difference_as_percent_of_the_mean_size": 17.8, "mean_absolute_difference_in_changes_between_members_as_percent_of_their_mean_size": 12.6}, "B2GP-PLYP-D3(BJ) against ωB97M-V": {"on_each_member's_sign": {"agree": 8, "disagree": 0}, "on_each_pair's_order": {"agree": 22, "disagree": 0, "too_close_to_tell": 6}, "mean_difference": -0.259, "mean_absolute_difference_as_percent_of_the_mean_size": 9.7, "mean_absolute_difference_in_changes_between_members_as_percent_of_their_mean_size": 22.0}, "CCSD(T) against ωB97M-V": {"on_each_member's_sign": {"agree": 5, "disagree": 0}, "on_each_pair's_order": {"agree": 10, "disagree": 0}, "mean_difference": -0.41, "mean_absolute_difference_as_percent_of_the_mean_size": 18.2, "mean_absolute_difference_in_changes_between_members_as_percent_of_their_mean_size": 12.3}}}]}